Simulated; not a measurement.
{"formula": "Pt2AuZn3", "space_group": "P4/mmm", "property": "optical response and colour of a metal", "method": {"name": "r²SCAN", "program": "dft", "known_error": "In our tests on 21 metals, its reflectance near 633 nm missed the measured one by 4 percentage points in the median, but by 19 to 28 in copper, TiN and AuAl₂, and in an earlier test by 38 in VN."}, "notes": ["The spectrum is that of independent particles, without local fields or spin–orbit coupling. The free electrons' damping isn't calculated, but taken as 0.1 eV. The transitions between bands are smeared by 0.1 eV, and their lifetimes, which would smooth peaks and dips, are left out.", "A reflectance is a flat surface's at normal incidence, and the colour is that of its mirror reflection in daylight. They and ε are means over polarisations. The film is free-standing and has that mean ε, and the sunlight is AM1.5G. The sphere is far smaller than the wavelength, and a value for a range is a mean over photon energy.", "The lowest plasmon is taken as the first energy at which ε₁ rises through zero with an ε₂ under 2, or under 5 if that zero is sharp."], "values": {"unscreened_plasma_energy_of_free_electrons_eV": 7.11, "least_unscreened_plasma_energy_over_polarisations_eV": 6.48, "polarisation_of_plasmon_and_onset": "along c", "lowest_plasmon_eV": null, "interband_onset_eV": null, "reflectance_percent": {"450 nm": 49, "550 nm": 59, "633 nm": 70, "650 nm": 72}, "permittivity_at_633_nm": {"ε1": -11, "ε2": 9.6}, "interband_ε2": {"0.5 eV": 80, "0.75 eV": 41, "1 eV": 27, "1.25 eV": 21, "1.5 eV": 15, "2 eV": 8.8, "3 eV": 9.8, "5 eV": 6.9}, "plasmonic_quality_−ε1/ε2_at_633_nm": 1.2, "colour_CIELAB": {"L*": 82, "a*": 6, "b*": 11, "C*": 12}, "sunlight_absorbed_by_an_opaque_piece_percent": 29, "daylight_through_a_10_nm_film_percent": 41, "width_of_hyperbolic_range_eV": 0.0, "absorption_of_a_small_sphere_in_water_um2_per_um3": {"400 to 700 nm": 23, "700 to 1350 nm": 3.4}, "mean_interband_ε2_from_800_to_2500_nm": 33}, "structure": {"cell": {"a": 2.865, "c": 10.721}, "sites": [["Pt", "2g", 0, 0, 0.3377], ["Au", "1a", 0, 0, 0], ["Zn", "1d", 0.5, 0.5, 0.5], ["Zn", "2h", 0.5, 0.5, 0.1797]], "relaxed_in": "r²SCAN", "starting_structure": "a calculated one from the Alexandria database"}, "ground_state": {"method": "r²SCAN", "program": "dft", "energy_above_hull_meV_per_atom": 8, "magnetic_order": "none"}, "notes_on_the_results": {"notes": ["The free electrons' plasma energy is 7.11 eV (6.5 across c and 8.2 along c). The plasmon is given for light polarised along c, where the crystal conducts best. That polarisation's ε₁ first rises through zero at 5.97 eV, but with an ε₂ of 5.0 that is too damped to count as a plasmon. With such a loss a zero counts only if its width is under a fifth of its energy, and this one's width is more than that energy. That polarisation has no plasmon up to 24 eV.", "Up to 8 eV, the mean ε₂ of the transitions between bands has a local peak of 9.9 at 3.1 eV. For light polarised along c, the ε₂ of the transitions between bands is already over 1 at 0.3 eV, the lowest energy that is looked at, so no onset is given.", "At 633 nm, by axis, ε is −8.0 + 11i across c and −17 + 6.2i along c. Depending on the polarisation, it reflects 63% across c and 86% along c, a contrast of 23 points.", "The absorption of a small sphere of it in water has no strong, clear peak between 0.5 and 5 eV, but rises to 63 μm² per μm³ by 5 eV. The sphere's plasmon needs ε₁ near −3.5 and a small ε₂.", "From 4.45 eV to 5.18 eV, ε₁ is negative for one polarisation and positive for another, and that is the widest of several such stretches. But to count as hyperbolic it has to be larger in size than ε₂ in both, and no such range is 0.05 eV wide. Within that stretch it comes nearest at 4.84 eV, where ε is 0.65 + 7.3i across c and −0.93 + 5.5i along c."]}, "run_times": {"this_property": ["r²SCAN single point with independent-particle optics (6 atoms, 676 k-points, 338-point k-mesh for the optics, 85 bands, k·p interpolation between the k-points): 66 s on 4 vCPUs (AMD EPYC)."]}}